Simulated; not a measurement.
{"formula": "Li2CO3", "space_group": "C2/c", "property": "relaxed structure and ground state", "method": {"name": "PBE", "program": "dft", "in_general": "The crystal is relaxed with density functional theory in a plane-wave PAW code, using PBE, a GGA functional, with spin. DFT starts from a learned potential's guess (PET-MAD or PET-OMat) where that lies near the starting structure, and from the starting structure too where the guess goes far. A few collinear magnetic orders are tried wherever a moment survives, and the relaxation keeps the starting symmetry unless such an order lowers it. All this is at 0 K, for perfectly ordered crystals, without zero-point energy, spin–orbit coupling, a Hubbard U or long-range dispersion forces."}, "values": {"volume_Å3_per_atom": 10.12, "density_g_per_cm3": 2.02, "formation_energy_eV_per_atom": -1.913, "band_gap_eV": 5.13, "least_direct_gap_eV": 5.28, "magnetic_order": "none"}, "structure": {"cell": {"a": 8.363, "b": 5.011, "c": 6.348, "beta": 114.01}, "sites": [["Li", "8f", 0.1987, 0.0502, 0.3397], ["C", "4e", 0, 0.5649, 0.25], ["O", "4e", 0, 0.8207, 0.25], ["O", "8f", 0.1473, 0.4347, 0.3151]], "relaxed_in": "PBE", "starting_structure": "a measured one from the Crystallography Open Database", "before_relaxation": {"space_group": "C2/c", "cell": {"a": 8.353, "b": 4.974, "c": 6.189, "beta": 114.68}, "sites": [["Li", "8f", 0.1955, 0.0557, 0.3312], ["C", "4e", 0, 0.5676, 0.25], ["O", "4e", 0, 0.8231, 0.25], ["O", "8f", 0.1468, 0.4366, 0.3136]]}}, "measured": ["Measured at an unlisted temperature: a = 8.353 Å, b = 4.974 Å, c = 6.189 Å and β = 114.68° (Idemoto et al., Journal of Physics and Chemistry of Solids, 1998; COD 9009642). The relaxed volume is 4.0% larger. In the measured cell, the relaxed fractional coordinates put every atom within 0.06 Å of its measured place."], "notes_on_the_results": {"notes": ["Relaxed Li₂CO₃: space group C2/c, 12 atoms in the primitive cell, 10.12 Å³ per atom, 2.02 g/cm³", "Neighbours: Li has 4 O at 1.91 to 2.04 Å [LiO₄ tetrahedron, angles 94 to 116°]. C has 3 O (1 at 1.28 and 2 at 1.30 Å). O1 has 1 C at 1.28 Å and 2 Li at 1.91 Å. O2 has 1 C at 1.30 Å and 3 Li (1 at 1.97, 1 at 2.00 and 1 at 2.04 Å). The shortest Li–Li distance is 2.73 Å.", "Formation energy: −1.913 eV per atom, from bcc Li (space group Im-3m), graphite (space group P6_3/mmc) and O₂ molecules.", "Magnetism: no moments survive from a start with parallel spins.", "Band gap (PBE): 5.13 eV, indirect, from a point near k = (0, 0.71, 0) to a point near k = (0.33, 0, −0.12). The least direct gap is 5.28 eV, at a point near k = (0.4, 0, −0.2). Here k is in the reciprocal axes of the conventional cell."]}, "run_times": {"this_calculation": ["PBE single point, 2 runs (12 atoms): 3 s (72 k-points, spin-polarised) and 5 s (320 k-points) on 4 vCPUs (AMD EPYC).", "PBE relaxation (12 atoms, 72 k-points, 7 steps): 5 s on 4 vCPUs (AMD EPYC).", "PBE single point with band energies, 3 runs (12 atoms, 72 k-points): from 3 s (bands at 28 k-points) to 7 s (bands at 139 k-points) on 4 vCPUs (AMD EPYC), summing to 13 s.", "Together these used 1.7 vCPU-minutes."]}}